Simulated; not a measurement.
{"material": "amorphous Hf₀.₉Y₀.₁O₁.₆₇N₀.₁₉ on 4H-SiC", "family": "amorphous insulators on GaN and silicon carbide", "design": {"channel": "4H-SiC", "host": "Hf", "guest": "Y", "share": 0.1, "nitrogen": 0.1}, "what": "one periodic stack of amorphous Hf₀.₉Y₀.₁O₁.₆₇N₀.₁₉ and 4H-SiC(0001), with two interfaces", "formula": "Hf29Y3C120H24N7O64Si120", "method": "Quenched from the melt with the learned potential PET-MAD, and partly relaxed in r²SCAN with the channel's inner planes held. The barriers use this stack's line-up, HSE06 edges for the channel, and dielectric-dependent PBE0 edges for the vibrating glass. The channel is two mirrored halves, whose backs are capped with hydrogen and face each other across a gap.", "check_against_measurements": {"summary": "Barriers for holes were compared with 18 photoemission values from three groups, mostly of simple oxides on GaN. A change of insulator within one group's values was 0.63 eV off, against 1.03 eV for predicting no change, but among the metal oxides alone it was hardly better than predicting no change. Barriers for electrons failed the same check (1.6 eV off, no better than no change), and oxynitrides, the interface's own dipole and the other properties are unchecked.", "properties": {"barrier for holes": {"bar": "missed, with an error in a change of 0.63 eV, where 0.5 was allowed and predicting no change gives 1.03", "least_change_taken_as_resolved": "0.65 eV"}}, "failed": {"barrier for electrons": "an error in a change of 1.63 eV, against a bar of 0.50 and 1.60 for predicting no change"}}, "known_limit": "Against 12 measured cases on GaN and SiC, ten of this method's conduction edges were within about 0.8 eV, as often high as low. MgO's was about 3 eV too low, and that of an oxide of Al and Ti 1.5 eV too high. So a change in the barrier for electrons between insulators was no better than predicting none.", "caveats": ["By our own rule, a cell is partly crystallised if its cations' strongest Bragg peak is over half a perfect crystal's. Glassy ones have 0.15 to 0.4 of it, and some lie between.", "The hybrid's gaps of these glasses can miss those of real films by about 2 eV either way. Silica's is 9.9 eV against a measured 8.9 (Afanas'ev and Stesmans, 2000), and MgO's barriers on GaN are 2.3 eV for holes and 0.1 for electrons, against a measured 1.2 and 2.8 (Supardan and colleagues, 2019)."], "against_photoemission": "This very pair wasn't compared. In the check's HfO₂ on 4H-SiC, the insulator's conduction edge over the channel's valence edge is 0.23 eV above one group's measured value, and the barrier for holes is 0.57 eV above one group's measured value. Nitrogen moves the valence edge, and this design may miss by another amount.", "quench_ps": 14.1, "partly_crystallised": false, "strongest_bragg_peak_of_the_cations": 0.348, "barriers_ev": {"electrons": 0.793, "holes": 1.318}, "r2scan_gap_at_one_k_point_ev": 2.743, "largest_force_left_ev_angstrom": 0.111, "structure_from_learned_potential": {"lattice_angstrom": [[9.228, 5.328, 0.0], [-9.228, 5.328, 0.0], [0.0, 0.0, 43.996]], "sites_fractional": [["Si", 0.0013, 0.5029, 0.6237], ["Si", 0.1642, 0.8332, 0.6239], ["Si", 0.0002, 0.0032, 0.6212], ["Si", 0.168, 0.3357, 0.6217], ["Si", 0.3372, 0.6715, 0.6247], ["Si", 0.3332, 0.1696, 0.6247], ["Si", 0.5001, 0.4979, 0.6229], ["Si", 0.6692, 0.8351, 0.6225], ["Si", 0.505, 0.0015, 0.624], ["Si", 0.6669, 0.3342, 0.6225], ["Si", 0.8326, 0.6697, 0.6214], ["Si", 0.8356, 0.1724, 0.6235], ["C", 0.1688, 0.6683, 0.6098], ["C", 0.3347, 0.0012, 0.6112], ["C", 0.1685, 0.1693, 0.6084], ["C", 0.3355, 0.5037, 0.6095], ["C", 0.502, 0.835, 0.6091], ["C", 0.5001, 0.3328, 0.6085], ["C", 0.6648, 0.6667, 0.6084], ["C", 0.8327, 0.0032, 0.6084], ["C", 0.667, 0.1682, 0.6086], ["C", 0.8346, 0.502, 0.6092], ["C", 0.0006, 0.8351, 0.608], ["C", 0.0023, 0.3376, 0.6085], ["Si", 0.1672, 0.6668, 0.5662], ["Si", 0.3337, 0.0004, 0.5667], ["Si", 0.1673, 0.1673, 0.5655], ["Si", 0.3338, 0.5011, 0.566], ["Si", 0.5002, 0.8336, 0.5659], ["Si", 0.4997, 0.3328, 0.5657], ["Si", 0.666, 0.6666, 0.5655], ["Si", 0.8328, 0.0006, 0.5656], ["Si", 0.6664, 0.1666, 0.5658], ["Si", 0.8337, 0.5001, 0.5658], ["Si", 0.0003, 0.8335, 0.5654], ["Si", 0.0003, 0.3342, 0.5657], ["C", 0.1667, 0.5, 0.5515], ["C", 0.3333, 0.8333, 0.5515], ["C", 0.1667, 1.0, 0.5515], ["C", 0.3333, 0.3333, 0.5515], ["C", 0.5, 0.6667, 0.5515], ["C", 0.5, 0.1667, 0.5515], ["C", 0.6667, 0.5, 0.5515], ["C", 0.8333, 0.8333, 0.5515], ["C", 0.6667, 1.0, 0.5515], ["C", 0.8333, 0.3333, 0.5515], ["C", 0.0, 0.6667, 0.5515], ["C", 0.0, 0.1667, 0.5515], ["Si", 0.1667, 0.5, 0.5084], ["Si", 0.3333, 0.8333, 0.5084], ["Si", 0.1667, 1.0, 0.5084], ["Si", 0.3333, 0.3333, 0.5084], ["Si", 0.5, 0.6667, 0.5084], ["Si", 0.5, 0.1667, 0.5084], ["Si", 0.6667, 0.5, 0.5084], ["Si", 0.8333, 0.8333, 0.5084], ["Si", 0.6667, 1.0, 0.5084], ["Si", 0.8333, 0.3333, 0.5084], ["Si", 0.0, 0.6667, 0.5084], ["Si", 0.0, 0.1667, 0.5084], ["C", 0.1667, 0.6667, 0.4941], ["C", 0.3333, 0.0, 0.4941], ["C", 0.1667, 0.1667, 0.4941], ["C", 0.3333, 0.5, 0.4941], ["C", 0.5, 0.8333, 0.4941], ["C", 0.5, 0.3333, 0.4941], ["C", 0.6667, 0.6667, 0.4941], ["C", 0.8333, 0.0, 0.4941], ["C", 0.6667, 0.1667, 0.4941], ["C", 0.8333, 0.5, 0.4941], ["C", 0.0, 0.8333, 0.4941], ["C", 0.0, 0.3333, 0.4941], ["Si", 0.1667, 0.6667, 0.4512], ["Si", 0.3333, 0.0, 0.4512], ["Si", 0.1667, 0.1667, 0.4512], ["Si", 0.3333, 0.5, 0.4512], ["Si", 0.5, 0.8333, 0.4512], ["Si", 0.5, 0.3333, 0.4512], ["Si", 0.6667, 0.6667, 0.4512], ["Si", 0.8333, 0.0, 0.4512], ["Si", 0.6667, 0.1667, 0.4512], ["Si", 0.8333, 0.5, 0.4512], ["Si", 0.0, 0.8333, 0.4512], ["Si", 0.0, 0.3333, 0.4512], ["C", 1.0, 0.5, 0.437], ["C", 0.1667, 0.8333, 0.437], ["C", 0.0, 0.0, 0.437], ["C", 0.1667, 0.3333, 0.437], ["C", 0.3333, 0.6667, 0.437], ["C", 0.3333, 0.1667, 0.437], ["C", 0.5, 0.5, 0.437], ["C", 0.6667, 0.8333, 0.437], ["C", 0.5, 1.0, 0.437], ["C", 0.6667, 0.3333, 0.437], ["C", 0.8333, 0.6667, 0.437], ["C", 0.8333, 0.1667, 0.437], ["Si", 1.0, 0.5, 0.394], ["Si", 0.1667, 0.8333, 0.394], ["Si", 0.0, 0.0, 0.394], ["Si", 0.1667, 0.3333, 0.394], ["Si", 0.3333, 0.6667, 0.394], ["Si", 0.3333, 0.1667, 0.394], ["Si", 0.5, 0.5, 0.394], ["Si", 0.6667, 0.8333, 0.394], ["Si", 0.5, 1.0, 0.394], ["Si", 0.6667, 0.3333, 0.394], ["Si", 0.8333, 0.6667, 0.394], ["Si", 0.8333, 0.1667, 0.394], ["C", 0.1667, 0.6667, 0.3796], ["C", 0.3333, 0.0, 0.3796], ["C", 0.1667, 0.1667, 0.3796], ["C", 0.3333, 0.5, 0.3796], ["C", 0.5, 0.8333, 0.3796], ["C", 0.5, 0.3333, 0.3796], ["C", 0.6667, 0.6667, 0.3796], ["C", 0.8333, 0.0, 0.3796], ["C", 0.6667, 0.1667, 0.3796], ["C", 0.8333, 0.5, 0.3796], ["C", 0.0, 0.8333, 0.3796], ["C", 0.0, 0.3333, 0.3796], ["H", 0.1667, 0.6667, 0.3553], ["H", 0.3333, 0.0, 0.3553], ["H", 0.1667, 0.1667, 0.3553], ["H", 0.3333, 0.5, 0.3553], ["H", 0.5, 0.8333, 0.3553], ["H", 0.5, 0.3333, 0.3553], ["H", 0.6667, 0.6667, 0.3553], ["H", 0.8333, 0.0, 0.3553], ["H", 0.6667, 0.1667, 0.3553], ["H", 0.8333, 0.5, 0.3553], ["H", 0.0, 0.8333, 0.3553], ["H", 0.0, 0.3333, 0.3553], ["Si", 0.9961, 0.4994, 0.9992], ["Si", 0.1652, 0.8342, 0.9989], ["Si", 0.9942, 0.0004, 0.9994], ["Si", 0.162, 0.3313, 0.0002], ["Si", 0.3316, 0.6673, 0.0007], ["Si", 0.3284, 0.1647, 0.0001], ["Si", 0.4968, 0.4981, 0.9992], ["Si", 0.6614, 0.8318, 0.0009], ["Si", 0.4976, 0.9993, 0.0009], ["Si", 0.6589, 0.3317, 0.0003], ["Si", 0.8289, 0.6666, 0.9989], ["Si", 0.8312, 0.1663, 0.0011], ["C", 0.1632, 0.6665, 0.0134], ["C", 0.3301, 0.9986, 0.0144], ["C", 0.162, 0.1655, 0.0142], ["C", 0.3304, 0.4991, 0.0135], ["C", 0.4964, 0.8322, 0.015], ["C", 0.4948, 0.3318, 0.0144], ["C", 0.6633, 0.6649, 0.0141], ["C", 0.8293, 0.9991, 0.0147], ["C", 0.6644, 0.1673, 0.0142], ["C", 0.8294, 0.4995, 0.0132], ["C", 0.9976, 0.8331, 0.013], ["C", 0.9976, 0.3344, 0.0145], ["Si", 0.1659, 0.6668, 0.0569], ["Si", 0.3324, 0.9995, 0.0572], ["Si", 0.1657, 0.1664, 0.0571], ["Si", 0.333, 0.4998, 0.057], ["Si", 0.4993, 0.833, 0.0576], ["Si", 0.4991, 0.3331, 0.0572], ["Si", 0.6662, 0.6661, 0.0571], ["Si", 0.8329, 0.9999, 0.0574], ["Si", 0.6663, 0.1669, 0.0573], ["Si", 0.8328, 0.5002, 0.0568], ["Si", 0.9998, 0.8333, 0.0567], ["Si", 0.9998, 0.3338, 0.0573], ["C", 0.1667, 0.5, 0.0714], ["C", 0.3333, 0.8333, 0.0714], ["C", 0.1667, 1.0, 0.0714], ["C", 0.3333, 0.3333, 0.0714], ["C", 0.5, 0.6667, 0.0714], ["C", 0.5, 0.1667, 0.0714], ["C", 0.6667, 0.5, 0.0714], ["C", 0.8333, 0.8333, 0.0714], ["C", 0.6667, 1.0, 0.0714], ["C", 0.8333, 0.3333, 0.0714], ["C", 0.0, 0.6667, 0.0714], ["C", 0.0, 0.1667, 0.0714], ["Si", 0.1667, 0.5, 0.1145], ["Si", 0.3333, 0.8333, 0.1145], ["Si", 0.1667, 1.0, 0.1145], ["Si", 0.3333, 0.3333, 0.1145], ["Si", 0.5, 0.6667, 0.1145], ["Si", 0.5, 0.1667, 0.1145], ["Si", 0.6667, 0.5, 0.1145], ["Si", 0.8333, 0.8333, 0.1145], ["Si", 0.6667, 1.0, 0.1145], ["Si", 0.8333, 0.3333, 0.1145], ["Si", 0.0, 0.6667, 0.1145], ["Si", 0.0, 0.1667, 0.1145], ["C", 0.1667, 0.6667, 0.1288], ["C", 0.3333, 0.0, 0.1288], ["C", 0.1667, 0.1667, 0.1288], ["C", 0.3333, 0.5, 0.1288], ["C", 0.5, 0.8333, 0.1288], ["C", 0.5, 0.3333, 0.1288], ["C", 0.6667, 0.6667, 0.1288], ["C", 0.8333, 0.0, 0.1288], ["C", 0.6667, 0.1667, 0.1288], ["C", 0.8333, 0.5, 0.1288], ["C", 0.0, 0.8333, 0.1288], ["C", 0.0, 0.3333, 0.1288], ["Si", 0.1667, 0.6667, 0.1717], ["Si", 0.3333, 0.0, 0.1717], ["Si", 0.1667, 0.1667, 0.1717], ["Si", 0.3333, 0.5, 0.1717], ["Si", 0.5, 0.8333, 0.1717], ["Si", 0.5, 0.3333, 0.1717], ["Si", 0.6667, 0.6667, 0.1717], ["Si", 0.8333, 0.0, 0.1717], ["Si", 0.6667, 0.1667, 0.1717], ["Si", 0.8333, 0.5, 0.1717], ["Si", 0.0, 0.8333, 0.1717], ["Si", 0.0, 0.3333, 0.1717], ["C", 1.0, 0.5, 0.1859], ["C", 0.1667, 0.8333, 0.1859], ["C", 0.0, 0.0, 0.1859], ["C", 0.1667, 0.3333, 0.1859], ["C", 0.3333, 0.6667, 0.1859], ["C", 0.3333, 0.1667, 0.1859], ["C", 0.5, 0.5, 0.1859], ["C", 0.6667, 0.8333, 0.1859], ["C", 0.5, 1.0, 0.1859], ["C", 0.6667, 0.3333, 0.1859], ["C", 0.8333, 0.6667, 0.1859], ["C", 0.8333, 0.1667, 0.1859], ["Si", 1.0, 0.5, 0.2289], ["Si", 0.1667, 0.8333, 0.2289], ["Si", 0.0, 0.0, 0.2289], ["Si", 0.1667, 0.3333, 0.2289], ["Si", 0.3333, 0.6667, 0.2289], ["Si", 0.3333, 0.1667, 0.2289], ["Si", 0.5, 0.5, 0.2289], ["Si", 0.6667, 0.8333, 0.2289], ["Si", 0.5, 1.0, 0.2289], ["Si", 0.6667, 0.3333, 0.2289], ["Si", 0.8333, 0.6667, 0.2289], ["Si", 0.8333, 0.1667, 0.2289], ["C", 0.1667, 0.6667, 0.2432], ["C", 0.3333, 0.0, 0.2432], ["C", 0.1667, 0.1667, 0.2432], ["C", 0.3333, 0.5, 0.2432], ["C", 0.5, 0.8333, 0.2432], ["C", 0.5, 0.3333, 0.2432], ["C", 0.6667, 0.6667, 0.2432], ["C", 0.8333, 0.0, 0.2432], ["C", 0.6667, 0.1667, 0.2432], ["C", 0.8333, 0.5, 0.2432], ["C", 0.0, 0.8333, 0.2432], ["C", 0.0, 0.3333, 0.2432], ["H", 0.1667, 0.6667, 0.2676], ["H", 0.3333, 0.0, 0.2676], ["H", 0.1667, 0.1667, 0.2676], ["H", 0.3333, 0.5, 0.2676], ["H", 0.5, 0.8333, 0.2676], ["H", 0.5, 0.3333, 0.2676], ["H", 0.6667, 0.6667, 0.2676], ["H", 0.8333, 0.0, 0.2676], ["H", 0.6667, 0.1667, 0.2676], ["H", 0.8333, 0.5, 0.2676], ["H", 0.0, 0.8333, 0.2676], ["H", 0.0, 0.3333, 0.2676], ["O", 0.8111, 0.8176, 0.7758], ["O", 0.1487, 0.1633, 0.9099], ["Hf", 0.4851, 0.4982, 0.8068], ["Hf", 0.2775, 0.5282, 0.7378], ["O", 0.9704, 0.2545, 0.7836], ["Hf", 0.6635, 0.0118, 0.8753], ["O", 0.152, 0.3306, 0.9625], ["O", 0.8161, 0.9921, 0.9066], ["O", 0.0272, 0.7629, 0.8065], ["O", 0.1972, 0.6701, 0.9127], ["O", 0.5647, 0.012, 0.7163], ["O", 0.017, 0.9946, 0.7173], ["O", 0.5521, 0.0926, 0.8542], ["O", 0.6672, 0.3352, 0.6603], ["Hf", 0.869, 0.8551, 0.6874], ["O", 0.8385, 0.1744, 0.9636], ["O", 0.6745, 0.8307, 0.6608], ["O", 0.1877, 0.84, 0.7241], ["O", 0.8842, 0.6845, 0.7117], ["O", 0.7788, 0.4627, 0.9147], ["Hf", 0.8112, 0.2524, 0.8063], ["Hf", 0.3679, 0.853, 0.933], ["O", 0.3284, 0.6711, 0.9627], ["Hf", 0.5242, 0.2817, 0.7602], ["Hf", 0.5905, 0.4513, 0.9266], ["O", 0.9963, 0.3472, 0.9147], ["O", 0.8936, 0.8939, 0.8397], ["O", 0.1088, 0.1741, 0.8314], ["Hf", 0.092, 0.9873, 0.8188], ["O", 0.6442, 0.1993, 0.7779], ["Hf", 0.7966, 0.306, 0.9347], ["O", 0.316, 0.154, 0.9634], ["O", 0.3553, 0.6909, 0.6624], ["O", 0.4942, 0.99, 0.9641], ["O", 0.824, 0.6753, 0.6587], ["Hf", 0.4089, 0.1241, 0.8736], ["Hf", 0.3251, 0.3331, 0.6904], ["O", 0.3526, 0.2203, 0.7264], ["O", 0.6596, 0.8288, 0.9641], ["O", 0.5928, 0.8029, 0.8524], ["Hf", 0.0155, 0.3436, 0.6887], ["O", 0.533, 0.706, 0.7917], ["Hf", 0.9836, 0.1583, 0.9297], ["Hf", 0.0361, 0.6074, 0.8341], ["O", 0.7167, 0.856, 0.7165], ["N", 0.4556, 0.5321, 0.7165], ["Hf", 0.684, 0.1872, 0.6897], ["O", 0.3414, 0.5246, 0.9029], ["Hf", 0.605, 0.6986, 0.749], ["O", 0.772, 0.0746, 0.8336], ["O", 0.9796, 0.8488, 0.911], ["O", 0.6805, 0.1528, 0.9074], ["Hf", 0.7985, 0.8259, 0.9349], ["Hf", 0.8096, 0.7106, 0.8654], ["Hf", 0.8133, 0.6288, 0.7902], ["O", 0.1065, 0.5369, 0.7165], ["Hf", 0.5083, 0.9591, 0.7583], ["N", 0.4294, 0.7532, 0.7381], ["Hf", 0.5152, 0.8231, 0.691], ["N", 0.6269, 0.5186, 0.7634], ["O", 0.1716, 0.8381, 0.9604], ["O", 0.6473, 0.3186, 0.7191], ["O", 0.329, 0.1855, 0.6616], ["O", 0.173, 0.3409, 0.6598], ["O", 0.8566, 0.4691, 0.8026], ["O", 0.4763, 0.3111, 0.8957], ["O", 0.528, 0.9999, 0.6618], ["O", 0.3439, 0.4873, 0.8393], ["Hf", 0.1995, 0.0192, 0.7395], ["O", 0.6506, 0.3301, 0.9626], ["O", 0.4842, 0.8478, 0.8984], ["O", 0.6957, 0.983, 0.7762], ["O", 0.6811, 0.6525, 0.9048], ["O", 0.1018, 0.05, 0.775], ["O", 0.4974, 0.491, 0.9622], ["O", 0.9997, 0.3931, 0.8355], ["O", 0.434, 0.2975, 0.7991], ["O", 0.005, 0.5072, 0.6621], ["O", 0.3767, 0.0411, 0.7642], ["O", 0.2808, 0.4552, 0.7794], ["Hf", 0.7153, 0.8678, 0.8133], ["Hf", 0.1445, 0.3524, 0.816], ["N", 0.9852, 0.0017, 0.9602], ["O", 0.1455, 0.8178, 0.6608], ["O", 0.2526, 0.0274, 0.845], ["Hf", 0.1979, 0.4989, 0.9324], ["Hf", 0.0656, 0.6876, 0.6963], ["Hf", 0.3852, 0.661, 0.8681], ["O", 0.242, 0.6831, 0.8452], ["O", 0.1582, 0.3192, 0.7172], ["O", 0.3169, 0.987, 0.909], ["N", 0.9448, 0.6388, 0.8691], ["Hf", 0.1677, 0.0199, 0.9337], ["O", 0.9924, 0.999, 0.6578], ["O", 0.993, 0.4971, 0.9614], ["O", 0.496, 0.4811, 0.6604], ["Y", 0.9897, 0.6559, 0.9215], ["Y", 0.6699, 0.501, 0.6937], ["Y", 0.911, 0.0778, 0.7489], ["N", 0.8435, 0.1942, 0.6618], ["N", 0.6903, 0.6123, 0.8269], ["O", 0.8583, 0.2232, 0.7191], ["O", 0.8252, 0.6715, 0.9611]]}, "structure_after_r2scan": {"lattice_angstrom": [[9.228, 5.328, 0.0], [-9.228, 5.328, 0.0], [0.0, 0.0, 43.996]], "sites_fractional": [["Si", 0.0037, 0.5015, 0.6239], ["Si", 0.1646, 0.8318, 0.6239], ["Si", 0.0014, 0.002, 0.6214], ["Si", 0.1706, 0.3343, 0.6219], ["Si", 0.3389, 0.6708, 0.6247], ["Si", 0.3348, 0.1676, 0.6243], ["Si", 0.5019, 0.4962, 0.6232], ["Si", 0.6709, 0.8339, 0.6225], ["Si", 0.5064, 1.0, 0.6241], ["Si", 0.6676, 0.3324, 0.6227], ["Si", 0.833, 0.6681, 0.6216], ["Si", 0.8382, 0.1721, 0.6235], ["C", 0.1702, 0.6677, 0.6098], ["C", 0.3357, 0.9994, 0.6111], ["C", 0.1695, 0.1677, 0.6084], ["C", 0.3373, 0.5028, 0.6097], ["C", 0.5034, 0.834, 0.6091], ["C", 0.5014, 0.3316, 0.6084], ["C", 0.6658, 0.6653, 0.6083], ["C", 0.8345, 0.0024, 0.6085], ["C", 0.6685, 0.1672, 0.6087], ["C", 0.836, 0.5007, 0.6095], ["C", 0.0011, 0.834, 0.6081], ["C", 0.005, 0.337, 0.6086], ["Si", 0.1674, 0.6666, 0.5663], ["Si", 0.3339, 0.0, 0.5667], ["Si", 0.1673, 0.1669, 0.5656], ["Si", 0.3342, 0.501, 0.5661], ["Si", 0.5005, 0.8334, 0.566], ["Si", 0.5, 0.3326, 0.5658], ["Si", 0.666, 0.6662, 0.5656], ["Si", 0.833, 0.0005, 0.5657], ["Si", 0.6665, 0.1664, 0.5659], ["Si", 0.8339, 0.4999, 0.566], ["Si", 0.0002, 0.8333, 0.5655], ["Si", 0.0009, 0.3341, 0.5658], ["C", 0.1667, 0.5, 0.5515], ["C", 0.3333, 0.8333, 0.5515], ["C", 0.1667, 1.0, 0.5515], ["C", 0.3333, 0.3333, 0.5515], ["C", 0.5, 0.6667, 0.5515], ["C", 0.5, 0.1667, 0.5515], ["C", 0.6667, 0.5, 0.5515], ["C", 0.8333, 0.8333, 0.5515], ["C", 0.6667, 1.0, 0.5515], ["C", 0.8333, 0.3333, 0.5515], ["C", 0.0, 0.6667, 0.5515], ["C", 0.0, 0.1667, 0.5515], ["Si", 0.1667, 0.5, 0.5084], ["Si", 0.3333, 0.8333, 0.5084], ["Si", 0.1667, 1.0, 0.5084], ["Si", 0.3333, 0.3333, 0.5084], ["Si", 0.5, 0.6667, 0.5084], ["Si", 0.5, 0.1667, 0.5084], ["Si", 0.6667, 0.5, 0.5084], ["Si", 0.8333, 0.8333, 0.5084], ["Si", 0.6667, 1.0, 0.5084], ["Si", 0.8333, 0.3333, 0.5084], ["Si", 0.0, 0.6667, 0.5084], ["Si", 0.0, 0.1667, 0.5084], ["C", 0.1667, 0.6667, 0.4941], ["C", 0.3333, 0.0, 0.4941], ["C", 0.1667, 0.1667, 0.4941], ["C", 0.3333, 0.5, 0.4941], ["C", 0.5, 0.8333, 0.4941], ["C", 0.5, 0.3333, 0.4941], ["C", 0.6667, 0.6667, 0.4941], ["C", 0.8333, 0.0, 0.4941], ["C", 0.6667, 0.1667, 0.4941], ["C", 0.8333, 0.5, 0.4941], ["C", 0.0, 0.8333, 0.4941], ["C", 0.0, 0.3333, 0.4941], ["Si", 0.1667, 0.6667, 0.4512], ["Si", 0.3333, 0.0, 0.4512], ["Si", 0.1667, 0.1667, 0.4512], ["Si", 0.3333, 0.5, 0.4512], ["Si", 0.5, 0.8333, 0.4512], ["Si", 0.5, 0.3333, 0.4512], ["Si", 0.6667, 0.6667, 0.4512], ["Si", 0.8333, 0.0, 0.4512], ["Si", 0.6667, 0.1667, 0.4512], ["Si", 0.8333, 0.5, 0.4512], ["Si", 0.0, 0.8333, 0.4512], ["Si", 0.0, 0.3333, 0.4512], ["C", 1.0, 0.5, 0.437], ["C", 0.1667, 0.8333, 0.437], ["C", 0.0, 0.0, 0.437], ["C", 0.1667, 0.3333, 0.437], ["C", 0.3333, 0.6667, 0.437], ["C", 0.3333, 0.1667, 0.437], ["C", 0.5, 0.5, 0.437], ["C", 0.6667, 0.8333, 0.437], ["C", 0.5, 1.0, 0.437], ["C", 0.6667, 0.3333, 0.437], ["C", 0.8333, 0.6667, 0.437], ["C", 0.8333, 0.1667, 0.437], ["Si", 1.0, 0.5, 0.394], ["Si", 0.1667, 0.8333, 0.394], ["Si", 0.0, 0.0, 0.394], ["Si", 0.1667, 0.3333, 0.394], ["Si", 0.3333, 0.6667, 0.394], ["Si", 0.3333, 0.1667, 0.394], ["Si", 0.5, 0.5, 0.394], ["Si", 0.6667, 0.8333, 0.394], ["Si", 0.5, 1.0, 0.394], ["Si", 0.6667, 0.3333, 0.394], ["Si", 0.8333, 0.6667, 0.394], ["Si", 0.8333, 0.1667, 0.394], ["C", 0.1667, 0.6667, 0.3796], ["C", 0.3333, 0.0, 0.3796], ["C", 0.1667, 0.1667, 0.3796], ["C", 0.3333, 0.5, 0.3796], ["C", 0.5, 0.8333, 0.3796], ["C", 0.5, 0.3333, 0.3796], ["C", 0.6667, 0.6667, 0.3796], ["C", 0.8333, 0.0, 0.3796], ["C", 0.6667, 0.1667, 0.3796], ["C", 0.8333, 0.5, 0.3796], ["C", 0.0, 0.8333, 0.3796], ["C", 0.0, 0.3333, 0.3796], ["H", 0.1667, 0.6667, 0.3553], ["H", 0.3333, 0.0, 0.3553], ["H", 0.1667, 0.1667, 0.3553], ["H", 0.3333, 0.5, 0.3553], ["H", 0.5, 0.8333, 0.3553], ["H", 0.5, 0.3333, 0.3553], ["H", 0.6667, 0.6667, 0.3553], ["H", 0.8333, 0.0, 0.3553], ["H", 0.6667, 0.1667, 0.3553], ["H", 0.8333, 0.5, 0.3553], ["H", 0.0, 0.8333, 0.3553], ["H", 0.0, 0.3333, 0.3553], ["Si", 0.9971, 0.4987, 0.9991], ["Si", 0.1664, 0.8339, 0.9986], ["Si", 0.9958, 0.9994, 0.9991], ["Si", 0.1629, 0.3312, 0.0004], ["Si", 0.3326, 0.6668, 0.0003], ["Si", 0.3295, 0.1644, 0.9998], ["Si", 0.4981, 0.4976, 0.9991], ["Si", 0.6627, 0.8315, 0.0006], ["Si", 0.4979, 0.9979, 0.0005], ["Si", 0.6599, 0.3303, 0.0001], ["Si", 0.8298, 0.666, 0.9993], ["Si", 0.8309, 0.1654, 0.001], ["C", 0.1644, 0.6663, 0.0133], ["C", 0.3312, 0.9986, 0.0141], ["C", 0.1633, 0.1654, 0.014], ["C", 0.3314, 0.4988, 0.0133], ["C", 0.4975, 0.8316, 0.0147], ["C", 0.4959, 0.3312, 0.0141], ["C", 0.664, 0.6647, 0.0141], ["C", 0.8303, 0.9988, 0.0144], ["C", 0.6644, 0.166, 0.0141], ["C", 0.8299, 0.4987, 0.0131], ["C", 0.9986, 0.8324, 0.013], ["C", 0.9978, 0.3333, 0.0144], ["Si", 0.1661, 0.6668, 0.0568], ["Si", 0.3326, 0.9994, 0.057], ["Si", 0.1658, 0.1662, 0.057], ["Si", 0.3332, 0.4997, 0.0569], ["Si", 0.4994, 0.8328, 0.0574], ["Si", 0.4992, 0.3329, 0.0571], ["Si", 0.6662, 0.666, 0.057], ["Si", 0.833, 0.9998, 0.0572], ["Si", 0.6661, 0.1665, 0.0572], ["Si", 0.8327, 0.4999, 0.0567], ["Si", 1.0, 0.8332, 0.0566], ["Si", 0.9997, 0.3335, 0.0572], ["C", 0.1667, 0.5, 0.0714], ["C", 0.3333, 0.8333, 0.0714], ["C", 0.1667, 1.0, 0.0714], ["C", 0.3333, 0.3333, 0.0714], ["C", 0.5, 0.6667, 0.0714], ["C", 0.5, 0.1667, 0.0714], ["C", 0.6667, 0.5, 0.0714], ["C", 0.8333, 0.8333, 0.0714], ["C", 0.6667, 1.0, 0.0714], ["C", 0.8333, 0.3333, 0.0714], ["C", 0.0, 0.6667, 0.0714], ["C", 0.0, 0.1667, 0.0714], ["Si", 0.1667, 0.5, 0.1145], ["Si", 0.3333, 0.8333, 0.1145], ["Si", 0.1667, 1.0, 0.1145], ["Si", 0.3333, 0.3333, 0.1145], ["Si", 0.5, 0.6667, 0.1145], ["Si", 0.5, 0.1667, 0.1145], ["Si", 0.6667, 0.5, 0.1145], ["Si", 0.8333, 0.8333, 0.1145], ["Si", 0.6667, 1.0, 0.1145], ["Si", 0.8333, 0.3333, 0.1145], ["Si", 0.0, 0.6667, 0.1145], ["Si", 0.0, 0.1667, 0.1145], ["C", 0.1667, 0.6667, 0.1288], ["C", 0.3333, 0.0, 0.1288], ["C", 0.1667, 0.1667, 0.1288], ["C", 0.3333, 0.5, 0.1288], ["C", 0.5, 0.8333, 0.1288], ["C", 0.5, 0.3333, 0.1288], ["C", 0.6667, 0.6667, 0.1288], ["C", 0.8333, 0.0, 0.1288], ["C", 0.6667, 0.1667, 0.1288], ["C", 0.8333, 0.5, 0.1288], ["C", 0.0, 0.8333, 0.1288], ["C", 0.0, 0.3333, 0.1288], ["Si", 0.1667, 0.6667, 0.1717], ["Si", 0.3333, 0.0, 0.1717], ["Si", 0.1667, 0.1667, 0.1717], ["Si", 0.3333, 0.5, 0.1717], ["Si", 0.5, 0.8333, 0.1717], ["Si", 0.5, 0.3333, 0.1717], ["Si", 0.6667, 0.6667, 0.1717], ["Si", 0.8333, 0.0, 0.1717], ["Si", 0.6667, 0.1667, 0.1717], ["Si", 0.8333, 0.5, 0.1717], ["Si", 0.0, 0.8333, 0.1717], ["Si", 0.0, 0.3333, 0.1717], ["C", 1.0, 0.5, 0.1859], ["C", 0.1667, 0.8333, 0.1859], ["C", 0.0, 0.0, 0.1859], ["C", 0.1667, 0.3333, 0.1859], ["C", 0.3333, 0.6667, 0.1859], ["C", 0.3333, 0.1667, 0.1859], ["C", 0.5, 0.5, 0.1859], ["C", 0.6667, 0.8333, 0.1859], ["C", 0.5, 1.0, 0.1859], ["C", 0.6667, 0.3333, 0.1859], ["C", 0.8333, 0.6667, 0.1859], ["C", 0.8333, 0.1667, 0.1859], ["Si", 1.0, 0.5, 0.2289], ["Si", 0.1667, 0.8333, 0.2289], ["Si", 0.0, 0.0, 0.2289], ["Si", 0.1667, 0.3333, 0.2289], ["Si", 0.3333, 0.6667, 0.2289], ["Si", 0.3333, 0.1667, 0.2289], ["Si", 0.5, 0.5, 0.2289], ["Si", 0.6667, 0.8333, 0.2289], ["Si", 0.5, 1.0, 0.2289], ["Si", 0.6667, 0.3333, 0.2289], ["Si", 0.8333, 0.6667, 0.2289], ["Si", 0.8333, 0.1667, 0.2289], ["C", 0.1667, 0.6667, 0.2432], ["C", 0.3333, 0.0, 0.2432], ["C", 0.1667, 0.1667, 0.2432], ["C", 0.3333, 0.5, 0.2432], ["C", 0.5, 0.8333, 0.2432], ["C", 0.5, 0.3333, 0.2432], ["C", 0.6667, 0.6667, 0.2432], ["C", 0.8333, 0.0, 0.2432], ["C", 0.6667, 0.1667, 0.2432], ["C", 0.8333, 0.5, 0.2432], ["C", 0.0, 0.8333, 0.2432], ["C", 0.0, 0.3333, 0.2432], ["H", 0.1667, 0.6667, 0.2676], ["H", 0.3333, 0.0, 0.2676], ["H", 0.1667, 0.1667, 0.2676], ["H", 0.3333, 0.5, 0.2676], ["H", 0.5, 0.8333, 0.2676], ["H", 0.5, 0.3333, 0.2676], ["H", 0.6667, 0.6667, 0.2676], ["H", 0.8333, 0.0, 0.2676], ["H", 0.6667, 0.1667, 0.2676], ["H", 0.8333, 0.5, 0.2676], ["H", 0.0, 0.8333, 0.2676], ["H", 0.0, 0.3333, 0.2676], ["O", 0.8281, 0.8036, 0.7757], ["O", 0.1527, 0.1642, 0.9102], ["Hf", 0.4997, 0.4856, 0.807], ["Hf", 0.2893, 0.5188, 0.739], ["O", 0.9716, 0.2336, 0.7878], ["Hf", 0.684, 0.0037, 0.874], ["O", 0.1528, 0.3314, 0.9625], ["O", 0.8211, 0.9995, 0.9071], ["O", 0.0503, 0.75, 0.808], ["O", 0.1982, 0.6734, 0.9138], ["O", 0.58, 0.0027, 0.7164], ["O", 0.0317, 0.9889, 0.7189], ["O", 0.6319, 0.1464, 0.8485], ["O", 0.6672, 0.3294, 0.6604], ["Hf", 0.8856, 0.8514, 0.6881], ["O", 0.835, 0.1717, 0.9633], ["O", 0.6777, 0.8299, 0.6604], ["O", 0.2093, 0.8383, 0.7234], ["O", 0.9023, 0.6772, 0.7109], ["O", 0.7796, 0.4552, 0.915], ["Hf", 0.8072, 0.2392, 0.8123], ["Hf", 0.3773, 0.8544, 0.9311], ["O", 0.3314, 0.6695, 0.9623], ["Hf", 0.5427, 0.2713, 0.7603], ["Hf", 0.5945, 0.4511, 0.9268], ["O", 0.9888, 0.3413, 0.9149], ["O", 0.9239, 0.8851, 0.8397], ["O", 0.1382, 0.1647, 0.8331], ["Hf", 0.1314, 0.9831, 0.8215], ["O", 0.6637, 0.1867, 0.7784], ["Hf", 0.7825, 0.2869, 0.9326], ["O", 0.3179, 0.1546, 0.9629], ["O", 0.3568, 0.6903, 0.6625], ["O", 0.4963, 0.9877, 0.9636], ["O", 0.8221, 0.6719, 0.6589], ["Hf", 0.4654, 0.1337, 0.8748], ["Hf", 0.3328, 0.3258, 0.6906], ["O", 0.3682, 0.2142, 0.7264], ["O", 0.6641, 0.8285, 0.9636], ["O", 0.6153, 0.7972, 0.8536], ["Hf", 0.025, 0.3391, 0.6891], ["O", 0.5457, 0.6932, 0.793], ["Hf", 0.9947, 0.1631, 0.9313], ["Hf", 0.0493, 0.594, 0.8362], ["O", 0.7274, 0.8407, 0.7159], ["N", 0.4673, 0.5219, 0.7174], ["Hf", 0.6882, 0.1798, 0.6891], ["O", 0.3433, 0.5255, 0.9037], ["Hf", 0.6203, 0.6937, 0.75], ["O", 0.795, 0.0518, 0.8337], ["O", 0.9841, 0.8467, 0.9105], ["O", 0.6459, 0.1362, 0.9052], ["Hf", 0.8045, 0.8263, 0.935], ["Hf", 0.828, 0.7064, 0.8659], ["Hf", 0.8323, 0.6198, 0.7905], ["O", 0.1223, 0.5314, 0.7166], ["Hf", 0.5233, 0.9483, 0.7583], ["N", 0.4425, 0.7428, 0.7384], ["Hf", 0.5229, 0.815, 0.6908], ["N", 0.6437, 0.5103, 0.7643], ["O", 0.1728, 0.8393, 0.9601], ["O", 0.6652, 0.3152, 0.7194], ["O", 0.3321, 0.1799, 0.6612], ["O", 0.1788, 0.3378, 0.6599], ["O", 0.8677, 0.4573, 0.8057], ["O", 0.4893, 0.3094, 0.8948], ["O", 0.5311, 0.9977, 0.6618], ["O", 0.3611, 0.4769, 0.8399], ["Hf", 0.2164, 0.0133, 0.7401], ["O", 0.6516, 0.3254, 0.9623], ["O", 0.4881, 0.8506, 0.8945], ["O", 0.7052, 0.9565, 0.7747], ["O", 0.6891, 0.6507, 0.9049], ["O", 0.1262, 0.0329, 0.7778], ["O", 0.5011, 0.4904, 0.9621], ["O", 0.0133, 0.3799, 0.8387], ["O", 0.4513, 0.2864, 0.7989], ["O", 0.0129, 0.5042, 0.6622], ["O", 0.3964, 0.0359, 0.7638], ["O", 0.2878, 0.4419, 0.7807], ["Hf", 0.7377, 0.8524, 0.8133], ["Hf", 0.1495, 0.3334, 0.8169], ["N", 0.9898, 0.9999, 0.9598], ["O", 0.1425, 0.8156, 0.6607], ["O", 0.3061, 0.0323, 0.8463], ["Hf", 0.1961, 0.5014, 0.9324], ["Hf", 0.0841, 0.6838, 0.6962], ["Hf", 0.4028, 0.6496, 0.8667], ["O", 0.2592, 0.6737, 0.8453], ["O", 0.1678, 0.3117, 0.7177], ["O", 0.3334, 0.9949, 0.9091], ["N", 0.9577, 0.6298, 0.8708], ["Hf", 0.178, 0.02, 0.9322], ["O", 0.9955, 0.9992, 0.6582], ["O", 0.9966, 0.4968, 0.9615], ["O", 0.4999, 0.4778, 0.6605], ["Y", 0.9896, 0.6509, 0.924], ["Y", 0.6781, 0.4972, 0.6945], ["Y", 0.9232, 0.0794, 0.7495], ["N", 0.8498, 0.1959, 0.6616], ["N", 0.7084, 0.6102, 0.8268], ["O", 0.8692, 0.2131, 0.7191], ["O", 0.8262, 0.6709, 0.9612]]}, "definitions": "The barrier for holes is the channel's valence edge less the insulator's, and that for electrons is the insulator's conduction edge less the channel's. By our own rule, the glass's valence edge passes over one filled level for every 20 anions, which in oxides usually puts it 0.2 to 0.7 eV under the highest, and with nitrogen can put it further. Its conduction edge passes over up to as many empty levels that are spread over fewer than ten atoms.", "run_times": ["r²SCAN and HSE06 on the channel's crystal (8 atoms): 8 s on 16 vCPUs (Intel Xeon).", "melt, quench and vibrations of the glass with PET-MAD, 6 runs (100 atoms): 1,628 to 2,664 s each on 4 vCPUs (AMD EPYC).", "r²SCAN relaxation of the glass in the DFT code, 6 runs (100 atoms): 300 to 1,150 s each on 16 vCPUs (Intel Xeon).", "levels of the glass in the DFT code, once with HSE06 and twice with dielectric-dependent PBE0, 6 runs (100 atoms): 595 to 1,118 s each on 16 vCPUs (Intel Xeon).", "melt and quench of the insulator on the channel with PET-MAD, 10 runs (271 atoms): 1,139 to 1,731 s each on 16 vCPUs (AMD EPYC).", "r²SCAN relaxation of the stack in the DFT code, 10 runs (367 atoms): 329 to 711 s each on 16 vCPUs (Intel Xeon)."]}